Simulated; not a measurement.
{"formula": "BaSrO2", "space_group": "R-3m", "property": "point defect", "of": {"defect": "Ba vacancy"}, "method": {"name": "HSE06 supercell at one k-point, with the atoms held where r²SCAN left them after a search in PBEsol, and corrected for its size", "program": "VASP 6.6.1, with our DFT code for the band gap and the permittivities, and pydefect 0.10.1 for the correction", "known_error": "This sort of defect wasn't checked systematically, but donors' levels deeper than 0.1 eV were 0.3 eV from measured ones on average, and anion vacancies' 0.5 eV; it binds localised holes less deeply than our study in r²SCAN, by up to 2 eV in the widest gaps."}, "notes": ["Charges from +2 to −2 were calculated, in a supercell of 48 atoms whose images lie 10.0 Å apart. There, at one mean-value k-point, away from Γ, VASP relaxed 15 defect structures with PBEsol, and then, with r²SCAN, the best at each charge that the defect held. A relaxation stops, often at its first step in the second functional, once it is predicted to gain under 4 meV more in the first or 8 meV in the second, and that gain is counted. One that runs out of steps may have up to 50 meV left. The size correction (after Kumagai and Oba) uses a static permittivity of 28 to 29 by axis.", "At a charge of 0 or above, the vacancy's holes can bond the anions around it in many ways. So further starting structures brought those anions together, or moved one towards the empty site. The most promising new structures, if any, were also relaxed in r²SCAN, and count where it finds them clearly lower. A still lower one isn't ruled out.", "Only the nearest neighbours are listed, so longer bonds may be left out.", "The remaining notes are on the crystal's structure and ground state.", "The gap in r²SCAN is typically 20 to 30% too narrow, by our tests."], "caution": "Some of these results are doubtful; see the notes after them.", "structure": {"cell": {"a": 3.775, "c": 18.621}, "sites": [["Ba", "3a", 0, 0, 0], ["Sr", "3b", 0, 0, 0.5], ["O", "6c", 0, 0, 0.2448]], "relaxed_in": "r²SCAN", "starting_structure": "a calculated one from the Materials Project"}, "values": {"host_band_gap_eV": 4.0, "stable_charges": [0, -2], "transition_levels": [{"charges": "0/-2", "above_valence_band_eV": 0.76, "below_conduction_band_eV": 3.24}]}, "ground_state": {"method": "r²SCAN", "program": "our DFT code", "energy_above_hull_meV_per_atom": 23, "magnetic_order": "none"}, "notes_on_the_results": {"notes": ["VASP then ran HSE06 on three of the defect's structures and on the perfect cell, with the atoms held. Those are the states that were stable in r²SCAN or might become so, and the hybrid hasn't tested any other charge. The valence-band top is the perfect cell's highest level, moved by r²SCAN's step from its k-point to the true top, and the gap of 4.0 eV is HSE06's by our DFT code.", "As the Fermi level rises through the gap, the defect's charge goes from 0 to −2. (0/−2) lies 0.76 eV above the valence-band top and 3.24 eV below the conduction-band bottom. It takes more than one electron at once (negative U), and there the charge −1 lies 0.14 eV higher. No positive state was found to be stable in the gap.", "Counting from the valence-band top, the study from r²SCAN's energies, in the same gap, has (0/−1) unsettled at 0.40 eV; (−1/−2) at 0.97 eV. That study's energy at a charge of −1 isn't plain r²SCAN's, whose self-interaction tends to spread a carrier. The trapped hole's energy is taken from its orbital, as calculated in the same structure without that carrier.", "At a charge of −2, its 6 nearest O (at first 2.73 Å away) move about 0.2 Å outwards. At a charge of 0, one O atom nearby moves 2.9 Å, into the empty site, and then has 1 O at 1.49 Å.", "At a charge of 0, HSE06 leaves a force of 0.8 eV/Å, net of any in the perfect cell, on an atom, so that state might gain up to some tenths of an eV by relaxing. With self-interaction taken out, the study in r²SCAN traps a hole 0.97 eV from the valence-band top, at a charge of −1. Methods can differ by half an eV or more on such a carrier, even on one structure.", "HSE06 often makes so wide a gap too narrow, by a few tenths of an eV or, in the widest, by over 2 eV, so levels may lie further from one edge or both than is given, and one just inside the true gap may be missed.", "The remaining notes are on the crystal's structure and ground state.", "Learned potentials relaxed some other structures of this formula and put them higher, and DFT didn't calculate them, so one may still be lower."]}, "run_times": {"this_property": ["Our DFT code, r²SCAN single point (4 atoms, 108 k-points): 3 s on 4 vCPUs (Intel Xeon 6975P-C).", "Our DFT code, HSE06 single point (4 atoms, 64 k-points): 4 s on 16 vCPUs (AMD EPYC).", "Our DFT code, r²SCAN single point with band energies (4 atoms, 256 k-points, bands at 4 k-points): 4 s on 4 vCPUs (AMD EPYC 9R45).", "Our DFT code, r²SCAN DFPT Γ-point phonons, permittivity and Born charges with their ground state (4 atoms, 108 k-points, further k-points of its own for the field's response): 30 s on 4 vCPUs (Intel Xeon Platinum 8259CL).", "pydefect, finite-size charge corrections, 19 runs: 2 to 3 s each on 4 vCPUs (AMD EPYC), summing to 48 s.", "Its runs, timed or not, include those on the perfect crystal, and the semilocal search for the defect's structures."]}}